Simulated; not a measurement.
{"formula": "SrGa", "space_group": "Pnma", "property": "relaxed structure and formation energy", "method": {"name": "r²SCAN", "program": "dft", "known_error": "On alloys and other crystals with few anions or none in our tests, it missed measured formation enthalpies by 0.05 eV per atom and volumes by 1.5% on average. Its competing phases and elements may have used any of our builds. Put on one zero, their energies agreed within 0.13 meV per atom in nine of ten, but about one magnetic run in fifty ended in another state."}, "notes": ["A learned potential took the relaxation's first steps, and DFT finished it. No distortion of lower symmetry was looked for, except any that an order of spins or orbitals brings, so the crystal may be unstable against one.", "The hull is built from a list of measured and predicted phases of these elements, in the same method. Most of those were relaxed by a learned potential and then loosely by DFT, which in a few left the potential's cell as it was.", "The states at the Fermi level are averaged over about 0.1 eV.", "The formation energy is relative to fcc Sr (ferromagnetic in r²SCAN, unlike the real metal; the moments lower that metal by about 8 meV per Sr atom) and α-Ga."], "values": {"formation_energy_eV_per_atom": -0.474, "energy_above_hull_meV_per_atom": 27, "cohesive_energy_eV_per_atom": 2.79, "band_gap_eV": 0.0, "states_at_fermi_level_per_eV_per_atom": 0.74, "unenhanced_sommerfeld_coefficient_mJ_per_K2_per_mol_of_atoms": 1.75, "density_g_per_cm3": 4.17, "volume_Å3_per_atom": 31.33, "magnetic_order": "none", "dimensions_of_bonding": 3, "is_polar": false, "nearest_neighbours_Å": {"Ga–Ga": 2.6, "Sr–Ga": 3.34}, "neighbours": {"Sr": "7 Ga at 3.34 to 3.63 Å and 6 Sr (4 at 4.09 and 2 at 4.18 Å)", "Ga": "2 Ga at 2.60 Å (117° apart) and 7 Sr at 3.34 to 3.63 Å"}, "lowest_mixture_of_other_formulas": [{"formula": "Sr8Ga7", "space_group": "P2_13", "share_of_atoms": 0.833, "formation_energy_eV_per_atom": -0.481, "structure_is_from": "the Materials Project"}, {"formula": "SrGa2", "space_group": "P6/mmm", "share_of_atoms": 0.167, "formation_energy_eV_per_atom": -0.602, "structure_is_from": "the Materials Project"}], "energy_above_that_mixture_meV_per_atom": 27}, "structure": {"cell": {"a": 8.825, "b": 4.43, "c": 6.412}, "sites": [["Sr", "4c", 0.1795, 0.25, 0.1242], ["Ga", "4c", 0.0219, 0.25, 0.6018]], "relaxed_in": "r²SCAN", "before_relaxation": {"source": "a calculated one from the Alexandria database", "space_group": "Pnma", "cell": {"a": 8.805, "b": 4.494, "c": 6.426}, "sites": [["Sr", "4c", 0.1788, 0.25, 0.1223], ["Ga", "4c", 0.0221, 0.25, 0.6063]]}}, "notes_on_the_results": {"notes": ["Another structure of this formula, one built by analogy with a form of SrIn, in space group Cmcm, lies 2 meV per atom below the crystal, which counts as a tie, and has nearly the same volume.", "No lower state came from starting with parallel or opposed spins."]}, "run_times": {"relaxation_and_ground_state": ["The learned potential PET-MAD, first guess at the structure, which DFT may not use (8 atoms): 11 s on 4 vCPUs (AMD EPYC).", "r²SCAN single point, 8 runs (8 atoms): from 8 s (120 k-points, light settings) to 38 s (120 k-points, spin-polarised, light settings) on 4 vCPUs (Intel Xeon), summing to 3.5 min.", "r²SCAN single point, 2 runs (16 atoms, 60 k-points, spin-polarised, light settings): 11 to 18 s each on 16 vCPUs (Intel Xeon).", "r²SCAN relaxation (8 atoms, 144 k-points, 5 steps): 7 s on 16 vCPUs (Intel Xeon).", "r²SCAN single point with band energies (8 atoms, 200 k-points, bands at 180 k-points): 11 s on 16 vCPUs (Intel Xeon).", "Together these used 27 vCPU-minutes."]}}